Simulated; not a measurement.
{"step": "Al(C2H5)I* → Al(C2H5)* + I*", "face": "γ-TiAl(110)", "about": "Part of a network of reactions for the thermal atomic layer deposition of TiAl on itself. The slab was cut from the crystal at rev-vdW-DF2's lattice (a = 2.808, c = 4.064 Å), and is 8.4 Å thick, with its lowest 57% of atoms held and Al outermost. Its indices are those of the usual four-atom cell, whose a is √2 times that one. In rev-vdW-DF2 it had the lowest surface energy, by only 1 to 3%, of 8 endings of 5 low-index faces that aren't polar, each in its smallest cell, at chemical potentials midway between those of the film's equilibria with its two neighbouring solids. In rev-vdW-DF2's tests of this slab with Cl, CO and an adatom, a finer k-mesh than the energies' moved an energy of adsorption by up to 0.02 eV (1.3%), a wider cell (where the site was the same) by 0.02 eV (1.4%), and more held layers by 0.09 eV (6.0%), where the percentages are of those energies' mean size. The film is taken to be this form of the crystal, though it may grow in another, or be amorphous. The clean slab has no moment in rev-vdW-DF2, but r²SCAN+rVV10 has a magnetic state that is 5 meV an atom lower, which isn't used.", "method": "Plane-wave PAW DFT in our DFT code. rev-vdW-DF2 made the structures and vibrations, from starts that learned potentials proposed, and r²SCAN+rVV10, optB88-vdW and RPBE are single points on those structures. optB88-vdW is close kin to rev-vdW-DF2, so their agreement shows little, and RPBE has no dispersion, so it binds large fragments too weakly. A star marks what is adsorbed. Each fragment is alone in its cell on a clean face, where a film that grows is crowded and rough. Energies are electronic, with no zero-point energy unless they say so. The slab is Al48Ti36, with its lowest 48 atoms held, in a cell of 1.37 nm² by 27.5 Å, with a dipole correction. Its k-mesh is 2×2 shifted for structures and 3×3 for energies, which are extrapolated from a Gaussian smearing of 0.2 eV. Each energy had a search for lower electronic states. rev-vdW-DF2's also tested for a magnet, and the other methods have spin only where it found one. Wavenumbers are with the slab held still, so by the reduced mass the stretch of a bond to one of its atoms is too low, by up to about half where that atom is much the lighter. Reactants and products are each at their lowest found, and apart, from runs that aren't among those timed here. Atoms count as bonded within 1.22 times the sum of their covalent radii plus 0.1 Å, and hollows of different stacking aren't told apart.", "search": "The learned potential PET-MAD began 18 scans and 40 guesses with the bonds half made, and refined the lowest, which it also tried at 24 other places. Another learned potential climbed from 32 copies of the lowest tops. DFT tried 3 of the lowest paths, and a lower one may exist. Moves between sites and conformers are taken to be faster than the step. One calculator jumped between all these structures, which is the likely cause of any warning on its trajectory's energy.", "known_errors": ["Against 15 barriers of small molecules on Ru, Rh, Ir and NiAl, derived from measurements (three are those of functionals that match molecular beams, one of them RPBE), the mean absolute error was 0.41 eV (46% of the mean size) in rev-vdW-DF2, 0.50 (55%) in r²SCAN+rVV10, 0.35 (39%) in optB88-vdW and 0.16 (18%) in RPBE. On average rev-vdW-DF2 put the 7 from the gas 0.56 eV (77%) too low, the 5 splittings on the surface 0.29 eV (31%) too low and the 3 recombinations 0.28 eV (22%) too high. In rev-vdW-DF2, 29 differences between them of over 0.2 eV (0.87 on average) were 58% off, and 86% had the right sign. So rev-vdW-DF2 missed our pass mark (0.2 eV and 25%, with differences under 50% off and 85% right in sign). RPBE met it. Trends between faces are barely tested. No measured case had a halogen, a precursor or a large ligand, or was on Mo or a silicide.", "In all 26 whole reactions that were checked against tabulated enthalpies (of metal halides, carbonyls and RuO₄), all four methods put the way from the gaseous precursor to the film too far uphill, by a mean 1.6 to 1.9 eV a molecule (47% to 57% of the mean size). Their spread doesn't show this error, and how it's shared among the steps is unknown.", "A random 162 steps were searched again on PET-MAD alone, about three times as hard and from another seed. In rev-vdW-DF2 its top was over 0.1 eV lower (about 14% of a typical barrier) in 24, and that much higher in 11. Only 10 of the lower ones were converged saddles that lead to the products, and those were at most 0.5 eV lower.", "As a test of the program alone, VASP made r²SCAN+rVV10 single points on the same structures for 1099 steps of smaller fragments without spin. Its barriers differed from our DFT code's by a mean 0.004 eV (0.6% of their mean size), and by at most 0.03."], "outcome": "The top is a saddle that was converged on DFT's forces, with a negative curvature along its mode. DFT relaxations from its two sides gave the structures before and after it. Those could stop at 0.05 eV/Å, so either may be a shelf and no true minimum.", "top_above_the_reactants_eV": {"rev-vdW-DF2": 0.03, "r²SCAN+rVV10": 0.05, "optB88-vdW": 0.03, "RPBE": 0.04, "range": "0.02 eV, of values near zero (0.02 eV without RPBE)"}, "reaction_energy_eV": {"rev-vdW-DF2": 0.03, "r²SCAN+rVV10": 0.03, "optB88-vdW": 0.04, "RPBE": -0.03, "range": "0.07 eV, of values near zero (0.01 eV without RPBE)", "signs": "too near zero to tell"}, "rates": {"about": "By transition-state theory, at kT/h over the highest in free energy of the top and the two sides, with no tunnelling, diffusion or count of equivalent paths. Where two fragments meet, a constant is per site, and is to be multiplied by both coverages. The adsorbate's atoms vibrate harmonically on a rigid slab, with imaginary modes and those under 50 cm⁻¹ raised to that, which understates the entropy of what is loosely bound.", "°C": [200, 300, 400], "forward": {"rev-vdW-DF2_zero_point_change_to_the_top_eV": 0.0, "rev-vdW-DF2_prefactor_over_the_top_at_300_°C_per_s": "2.2e+12", "log10_rate_constant_per_s": {"rev-vdW-DF2": [12.0, 12.0, 12.1], "r²SCAN+rVV10": [11.8, 11.9, 12.0], "optB88-vdW": [12.0, 12.1, 12.1], "RPBE": [11.9, 12.0, 12.1], "range": [0.2, 0.2, 0.1], "range_without_RPBE": [0.2, 0.2, 0.1]}}, "backward": {"rev-vdW-DF2_zero_point_change_to_the_top_eV": 0.0, "rev-vdW-DF2_prefactor_over_the_top_at_300_°C_per_s": "9.6e+11", "log10_rate_constant_per_s": {"rev-vdW-DF2": [12.0, 12.0, 12.0], "r²SCAN+rVV10": [11.8, 11.9, 11.9], "optB88-vdW": [12.1, 12.1, 12.0], "RPBE": [11.3, 11.4, 11.5], "range": [0.8, 0.7, 0.5], "range_without_RPBE": [0.3, 0.2, 0.1]}}}, "in_rev-vdW-DF2": {"apart": {"Al(C2H5)I*": "Al to 4 Al and 1 Ti; I to 1 Al", "Al(C2H5)*": "Al to 4 Al and 1 Ti", "I*": "I to 2 Al"}, "along_the_path": {"before": {"eV_against_the_top_on_the_structures_mesh": -0.02, "parting_Al1–I9_Å": 2.92, "bonded": "Al to 4 Al and 1 Ti; I to 1 Al"}, "top": {"eV_against_the_top_on_the_structures_mesh": 0.0, "parting_Al1–I9_Å": 3.31, "bonded": "Al to 4 Al and 1 Ti; I to 1 Al"}, "after": {"eV_against_the_top_on_the_structures_mesh": -0.07, "parting_Al1–I9_Å": 3.9, "bonded": "Al to 4 Al and 1 Ti; I to 2 Al"}}, "at_the_top": {"bonds_to_the_slab_Å": {"Al1–Ti(s)": [2.6], "Al1–Al(s)": [2.85, 2.85, 2.88, 2.88], "I9–Al(s)": [2.71]}, "own_bonds_Å": {"Al1–C2": 1.99, "C2–H3": 1.1, "C2–H4": 1.1, "C2–C5": 1.54, "C5–H6": 1.1, "C5–H7": 1.1, "C5–H8": 1.1}, "bader_charge_e": -0.68, "bader_charges_e": {"Al1": 0.7, "C2": -0.66, "H3": -0.02, "H4": 0.0, "C5": 0.03, "H6": -0.03, "H7": -0.01, "H8": -0.01, "I9": -0.69}, "work_function_eV": {"clean": 4.29, "with_it": 4.5}, "d_band_centre_of_the_bonded_atoms_when_clean_eV": 1.13, "largest_move_of_a_slab_atom_Å": 0.19, "wavenumbers_cm-1": "22i 21 45 51 79 103 129 157 194 237 274 576 604 900 931 975 1157 1208 1358 1385 1440 1452 2910 2914 2962 2975 2984", "structure_Å": "Al1 0.00 0.00 1.30; C2 0.36 0.64 3.14; H3 1.34 1.14 3.13; H4 0.46 -0.24 3.81; C5 -0.72 1.60 3.67; H6 -0.80 2.50 3.04; H7 -0.49 1.94 4.69; H8 -1.71 1.12 3.70; I9 -2.03 -2.20 2.71; Ti(s) -0.04 -0.07 -1.31; Al(s) 2.12 -1.45 0.00; Al(s) -2.18 -1.46 0.11; Al(s) 2.14 1.33 -0.04; Al(s) -2.14 1.34 -0.01"}}, "run_times": ["a search for a fragment's poses with the learned potential PET-MAD (93 atoms): 722 s on 16 vCPUs (AMD EPYC).", "a search for a step's saddles with the learned potential PET-MAD (93 atoms): 1,029 s on 16 vCPUs (Intel Xeon).", "rev-vdW-DF2 search for a saddle and its ends in our DFT code, with the learned potential PET-MAD choosing the steps, 2 runs (93 atoms): 363 to 1,652 s each on 16 vCPUs (AMD EPYC, Intel Xeon).", "rev-vdW-DF2 relaxation of a slab in our DFT code (84 atoms): 24 s on 16 vCPUs (AMD EPYC).", "rev-vdW-DF2 single point on a slab in our DFT code, with a search for lower electronic states, 3 runs (84 to 93 atoms): 22 to 560 s each on 16 vCPUs (AMD EPYC, Intel Xeon).", "r²SCAN+rVV10 single point on a slab in our DFT code, with a search for lower electronic states, 2 runs (84 to 93 atoms): 122 to 629 s each on 16 vCPUs (AMD EPYC, Intel Xeon).", "optB88-vdW single point on a slab in our DFT code, with a search for lower electronic states, 2 runs (84 to 93 atoms): 37 to 88 s each on 16 vCPUs (AMD EPYC, Intel Xeon).", "RPBE single point on a slab in our DFT code, with a search for lower electronic states, 2 runs (84 to 93 atoms): 27 to 51 s each on 16 vCPUs (AMD EPYC).", "searches for saddles and their ends with a learned potential, and not DFT (93 atoms): 23 s on one shared H100.", "rev-vdW-DF2 force constants of an adsorbate by finite differences in our DFT code, 2 runs (93 atoms): 278 to 566 s each on 16 vCPUs (AMD EPYC)."]}